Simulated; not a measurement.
{"series": "Loss of L from YCp3L as a neutral molecule, in the gas", "what_changes": "the ligand L", "about": "These values are gathered from the members' own records, and the series may have further members that aren't given here. A pair of members is compared in the methods that have both. The methods disagree on it if two put it in opposite orders, each by more than any stated margin, and it's otherwise too close to tell if one is within that margin. Signs are counted likewise. A percentage is null where the mean size is within the margin. Agreement between methods doesn't show that they're right.", "quantities": [{"quantity": "the reaction's enthalpy at 298 K, in kJ/mol", "methods_and_checks": ["Single points, in Gaussian bases, on PBE0-D3(BJ) structures, with shared vibrational and spin–orbit terms. CCSD(T) is in a triple-zeta basis, with MP2's correction to quadruple zeta. A member may never have been made. The check that follows covers only the members that are marked as within it. On 25 measured binding enthalpies of neutral ligands (mostly CO on transition metals, and amines and ethers on group 13), ωB97M-V is off by a mean of 13 kJ/mol (12%), and misses the marks that were set beforehand."], "members": [{"member": "YCp3(C2H4) (L = C2H4, ethylene)", "ωB97M-V": 20.5, "PBE0-D3(BJ)": 17.9, "r²SCAN-D4": 19.4, "ωB97M(2)": 18.1, "CCSD(T)": 17.9}, {"member": "YCp3(CO) (L = CO, carbonyl)", "ωB97M-V": 38.8, "PBE0-D3(BJ)": 50.2, "r²SCAN-D4": 57.9, "ωB97M(2)": 43.0, "CCSD(T)": 40.7}, {"member": "YCp3(PH3) (L = PH3, phosphine)", "ωB97M-V": 46.0, "PBE0-D3(BJ)": 52.5, "r²SCAN-D4": 50.2, "ωB97M(2)": 49.4, "CCSD(T)": 48.1}, {"member": "YCp3(PMe3) (L = PMe3, trimethylphosphine)", "ωB97M-V": 88.4, "PBE0-D3(BJ)": 91.7, "r²SCAN-D4": 87.9, "ωB97M(2)": 89.6}, {"member": "YCp3(AsH3) (L = AsH3, arsine)", "ωB97M-V": 37.8, "PBE0-D3(BJ)": 42.0, "r²SCAN-D4": 37.5, "ωB97M(2)": 41.4, "CCSD(T)": 41.0}, {"member": "YCp3(NH3) (L = NH3, ammine)", "ωB97M-V": 77.9, "PBE0-D3(BJ)": 73.9, "r²SCAN-D4": 78.4, "ωB97M(2)": 77.1, "CCSD(T)": 77.5}, {"member": "YCp3(NH2Me) (L = NH2Me, methylamine)", "ωB97M-V": 84.9, "PBE0-D3(BJ)": 79.2, "r²SCAN-D4": 83.1, "ωB97M(2)": 84.1, "CCSD(T)": 85.6}, {"member": "YCp3(NHMe2) (L = NHMe2, dimethylamine)", "ωB97M-V": 79.0, "PBE0-D3(BJ)": 69.9, "r²SCAN-D4": 73.3, "ωB97M(2)": 77.9, "CCSD(T)": 80.5}, {"member": "YCp3(NMe3) (L = NMe3, trimethylamine)", "ωB97M-V": 64.2, "PBE0-D3(BJ)": 52.3, "r²SCAN-D4": 54.8, "ωB97M(2)": 62.6}, {"member": "YCp3(py) (L = py, pyridine)", "ωB97M-V": 75.0, "PBE0-D3(BJ)": 68.1, "r²SCAN-D4": 71.5, "ωB97M(2)": 76.0}, {"member": "YCp3(NCMe) (L = NCMe, acetonitrile)", "ωB97M-V": 63.1, "PBE0-D3(BJ)": 60.7, "r²SCAN-D4": 66.1, "ωB97M(2)": 64.5, "CCSD(T)": 63.8}, {"member": "YCp3(OH2) (L = OH2, aqua)", "ωB97M-V": 52.1, "PBE0-D3(BJ)": 47.1, "r²SCAN-D4": 53.9, "ωB97M(2)": 50.3, "CCSD(T)": 50.1}, {"member": "YCp3(OMe2) (L = OMe2, dimethyl ether)", "ωB97M-V": 54.3, "PBE0-D3(BJ)": 42.7, "r²SCAN-D4": 47.9, "ωB97M(2)": 52.4, "CCSD(T)": 54.7}, {"member": "YCp3(thf) (L = thf, tetrahydrofuran)", "ωB97M-V": 69.5, "PBE0-D3(BJ)": 57.3, "r²SCAN-D4": 62.2, "ωB97M(2)": 67.5}, {"member": "YCp3(SMe2) (L = SMe2, dimethyl sulfide)", "ωB97M-V": 65.8, "PBE0-D3(BJ)": 64.1, "r²SCAN-D4": 64.1, "ωB97M(2)": 66.7, "CCSD(T)": 66.3}], "agreement": {"margin": 4.0, "all methods": {"on_each_member's_sign": {"agree": 15, "disagree": 0}, "on_each_pair's_order": {"agree": 84, "disagree": 5, "too_close_to_tell": 16}}, "PBE0-D3(BJ) against ωB97M-V": {"on_each_member's_sign": {"agree": 15, "disagree": 0}, "on_each_pair's_order": {"agree": 85, "disagree": 3, "too_close_to_tell": 17}, "mean_difference": -3.18, "mean_absolute_difference_as_percent_of_the_mean_size": 10.7, "mean_absolute_difference_in_changes_between_members_as_percent_of_their_mean_size": 36.1}, "r²SCAN-D4 against ωB97M-V": {"on_each_member's_sign": {"agree": 15, "disagree": 0}, "on_each_pair's_order": {"agree": 87, "disagree": 2, "too_close_to_tell": 16}, "mean_difference": -0.607, "mean_absolute_difference_as_percent_of_the_mean_size": 7.2, "mean_absolute_difference_in_changes_between_members_as_percent_of_their_mean_size": 30.4}, "ωB97M(2) against ωB97M-V": {"on_each_member's_sign": {"agree": 15, "disagree": 0}, "on_each_pair's_order": {"agree": 92, "disagree": 0, "too_close_to_tell": 13}, "mean_difference": 0.22, "mean_absolute_difference_as_percent_of_the_mean_size": 3.1, "mean_absolute_difference_in_changes_between_members_as_percent_of_their_mean_size": 11.2}, "CCSD(T) against ωB97M-V": {"on_each_member's_sign": {"agree": 11, "disagree": 0}, "on_each_pair's_order": {"agree": 50, "disagree": 0, "too_close_to_tell": 5}, "mean_difference": 0.545, "mean_absolute_difference_as_percent_of_the_mean_size": 2.6, "mean_absolute_difference_in_changes_between_members_as_percent_of_their_mean_size": 8.4}}}, {"quantity": "the length of the bond that breaks, in Å", "methods_and_checks": ["Relaxed in PBE0-D3(BJ), in the DFT code. On 33 measured gas-phase bond lengths, PBE0-D3(BJ) is off by a mean of 0.009 Å (0.5%), and passes the marks that were set beforehand."], "members": [{"member": "YCp3(CO) (L = CO, carbonyl)", "PBE0-D3(BJ)": 2.477}, {"member": "YCp3(PH3) (L = PH3, phosphine)", "PBE0-D3(BJ)": 2.865}, {"member": "YCp3(PMe3) (L = PMe3, trimethylphosphine)", "PBE0-D3(BJ)": 2.888}, {"member": "YCp3(AsH3) (L = AsH3, arsine)", "PBE0-D3(BJ)": 2.972}, {"member": "YCp3(NH3) (L = NH3, ammine)", "PBE0-D3(BJ)": 2.497}, {"member": "YCp3(NH2Me) (L = NH2Me, methylamine)", "PBE0-D3(BJ)": 2.524}, {"member": "YCp3(NHMe2) (L = NHMe2, dimethylamine)", "PBE0-D3(BJ)": 2.594}, {"member": "YCp3(NMe3) (L = NMe3, trimethylamine)", "PBE0-D3(BJ)": 2.731}, {"member": "YCp3(py) (L = py, pyridine)", "PBE0-D3(BJ)": 2.584}, {"member": "YCp3(NCMe) (L = NCMe, acetonitrile)", "PBE0-D3(BJ)": 2.465}, {"member": "YCp3(OH2) (L = OH2, aqua)", "PBE0-D3(BJ)": 2.474}, {"member": "YCp3(OMe2) (L = OMe2, dimethyl ether)", "PBE0-D3(BJ)": 2.55}, {"member": "YCp3(thf) (L = thf, tetrahydrofuran)", "PBE0-D3(BJ)": 2.497}, {"member": "YCp3(SMe2) (L = SMe2, dimethyl sulfide)", "PBE0-D3(BJ)": 2.901}]}]}